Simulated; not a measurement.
{"material": "amorphous SiO₂/largely crystalline HfO₂ with an oxide layer of 50% Ce and 50% Ti", "family": "dipole layers between amorphous silica and largely crystalline hafnia", "design": {"dopant": "Ti", "codopant": "Ce", "share": 50}, "added_cations_1e14_per_cm2": {"Ce": 3.63, "Ti": 3.63}, "method": "Learned potentials made this structure. NEP89 quenched the two films, and PET-MAD relaxed them, and then, with every mass set to 25 u, melted the middle of the stack at 5000 K, held it at 3200 K for 4.5 ps, cooled it to 1400 K in 9 ps and then to 100 K, and relaxed it. r²SCAN at 500 eV (PAW, Γ point, dipole correction) then relaxed it for up to 12 steps, towards 0.12 eV/Å. Atoms tagged 0 stayed where the potentials put them, and those tagged 2 moved as one body. The undoped stacks' and crystalline oxides' values were calculated beforehand in the DFT code, with the same PAW files. A threshold shift is the vacuum step of a blank, which is the same stack with a layer of HfO₂, less this stack's.", "check_against_measurements": "This method missed its check: for six elements, differences between mean shifts were 0.32 V off, where 0.25 was allowed and predicting no change gives 0.44. That supports a large change's direction, and not its size. The other quantities are unchecked. No measured shift was compared for Ce. Measured with Ti alone, in other stacks: about +0.25 V for 1 nm of its oxide (Maeng et al., Applied Physics Letters 96, 082905, 2010).", "limits": "There is no silicon channel, gate metal or fixed charge, and the layer was put at the interface by hand. The potentials have no explicit long-range electrostatics. PET-MAD's energies favour large dipoles more than r²SCAN's do, so it probably exaggerates differences between layers. The slab's free faces can set its gap. The melt's height is fixed by an assumed volume for each oxide, which the added thickness mostly repeats.", "note": "This is one small glass. Its step scatters from glass to glass by 0.6 to 1.2 V, depending on the layer, so only the mean of many is a prediction. A state's shares are as the DFT code divides it among the atoms, and another division would give other shares.", "zero_of_the_shifts": "The blank only adds HfO₂ to HfO₂, which should shift nothing, yet its vacuum step lies 0.26 ± 0.05 V from that of the stack with no layer, for an unknown cause. So the zero of these shifts is unsure by about that much, and those from the blank were mostly more negative than the measured ones.", "threshold_shift_of_all_cells_V": {"mean": -0.348, "standard_error": 0.055, "cells": 124, "mean_from_the_stack_with_no_layer": -0.085}, "r2SCAN": {"vacuum_step_hafnia_less_silica_eV": -0.96, "slab_gap_eV": 1.184, "highest_filled_state_shares": {"Si": 0.0, "O": 0.95, "Hf": 0.05, "Ti": 0.0, "Ce": 0.0}, "lowest_empty_state_shares": {"Si": 0.0, "O": 0.03, "Hf": 0.0, "Ti": 0.0, "Ce": 0.96}, "threshold_shift_V": -0.287, "largest_force_left_eV_per_angstrom": 0.109, "dopants": {"Ce": {"effective_coordination_number": 4.36, "oxygen_bond_angstrom": 2.197, "share_of_its_oxygens_on_Si": 0.44, "share_of_its_oxygens_on_Hf": 0.44}, "Ti": {"effective_coordination_number": 3.92, "oxygen_bond_angstrom": 1.835, "share_of_its_oxygens_on_Si": 0.36, "share_of_its_oxygens_on_Hf": 0.29}}, "Si_O_Si_bridges": 43, "oxygens_on_one_Si": 11, "O_O_bonds": 0}, "structure_from_the_learned_potentials": {"cell_angstrom": [10.5, 10.5, 29.0], "elements": "Si O O O O O O Si O Si O O Si O Si Si O O O O O O O Si O Si Si Si O Si O O Si O Si O O O Si Si O O O O O O Si Si O O O O O O Si Si O O O O O Si Si O O O O Si O Si O Si Hf O O Hf O O Hf Hf Hf O O Hf O O Hf O O O O O O Hf Hf O O Hf O O O O O O O O Hf O O Hf O O Hf Hf O O Hf O O O O O O Hf O Hf O O O Hf O O O Hf Hf Hf Hf O O O O O Hf Hf Ti Ce O O O Ti O O Ti O O O O O Ti O O O Ce O O O Ce Ce", "tags": "111010101010111010011001010101100011111010010110000111001101001101000001211112221112221121212212111211121112221221221211222121111212212121212222111111111111111111111111", "positions_angstrom": [[3.794, 6.676, 15.14], [5.976, 1.048, 13.966], [0.501, 5.771, 13.265], [4.388, 4.452, 5.982], [9.242, 6.171, 11.368], [7.135, 4.186, 5.915], [2.578, 2.941, 11.534], [8.097, 5.47, 6.291], [5.152, 3.359, 10.933], [2.338, 1.19, 5.726], [6.454, 1.505, 9.689], [5.652, 2.505, 7.359], [5.614, 7.631, 9.623], [6.838, 6.407, 9.964], [6.648, 2.782, 10.66], [0.326, 8.301, 8.351], [8.782, 0.194, 10.425], [5.387, 7.601, 7.96], [7.51, 8.94, 6.893], [4.623, 9.54, 13.498], [3.019, 8.604, 11.623], [2.685, 3.723, 7.694], [7.8, 0.941, 7.484], [1.02, 2.746, 11.061], [9.202, 10.196, 5.338], [6.985, 2.321, 13.666], [0.176, 9.542, 5.669], [0.279, 5.688, 11.677], [9.549, 5.746, 5.59], [3.907, 2.296, 10.888], [6.736, 8.931, 9.618], [5.148, 8.707, 5.698], [6.307, 1.23, 8.131], [0.181, 9.492, 7.283], [2.527, 7.652, 10.385], [3.795, 7.865, 16.258], [9.421, 8.369, 9.204], [3.982, 7.185, 9.811], [7.324, 5.132, 9.011], [5.132, 10.328, 5.954], [7.626, 3.908, 10.03], [1.743, 5.409, 5.754], [5.978, 4.854, 8.196], [0.266, 4.146, 11.225], [0.517, 6.892, 7.561], [3.546, 1.888, 9.363], [4.328, 8.239, 12.529], [0.481, 6.482, 5.987], [0.49, 7.967, 5.201], [2.345, 2.781, 5.269], [3.814, 0.568, 5.409], [5.622, 7.774, 11.602], [1.629, 8.489, 9.309], [0.349, 1.577, 11.942], [2.765, 4.144, 6.124], [6.256, 7.944, 6.629], [3.884, 7.117, 13.581], [8.196, 0.772, 16.44], [8.501, 5.274, 7.866], [4.443, 0.995, 11.705], [6.557, 0.323, 5.291], [7.849, 10.387, 6.222], [4.512, 0.669, 13.292], [8.341, 8.639, 11.621], [1.267, 0.123, 5.097], [1.023, 2.441, 9.454], [5.297, 0.058, 7.58], [2.272, 2.344, 8.44], [1.971, 1.234, 7.31], [5.749, 4.013, 6.805], [7.004, 6.656, 6.01], [8.29, 9.212, 10.042], [10.014, 2.22, 23.468], [7.152, 0.443, 20.258], [7.175, 4.041, 20.247], [0.482, 5.716, 19.741], [6.303, 3.628, 14.227], [3.616, 3.969, 23.895], [2.174, 7.468, 22.373], [4.765, 5.718, 23.461], [3.189, 3.984, 18.519], [0.408, 3.822, 15.525], [4.593, 0.41, 20.114], [10.012, 5.72, 23.476], [6.014, 5.718, 21.876], [6.056, 0.467, 23.842], [0.527, 2.206, 19.699], [1.913, 3.899, 20.177], [8.865, 7.471, 23.903], [7.585, 7.922, 16.389], [8.868, 0.476, 23.903], [9.875, 0.522, 19.897], [8.866, 3.968, 23.898], [4.763, 9.215, 23.466], [0.413, 9.207, 19.726], [0.764, 9.213, 21.891], [3.822, 0.413, 16.526], [8.397, 3.96, 18.527], [7.016, 2.292, 18.37], [0.807, 3.971, 23.841], [7.163, 7.512, 20.014], [4.595, 7.432, 19.977], [8.497, 1.988, 14.143], [3.292, 9.216, 22.079], [6.716, 9.664, 18.1], [1.819, 2.141, 18.082], [3.113, 7.427, 18.512], [8.544, 2.221, 22.079], [0.808, 0.47, 23.841], [7.43, 7.47, 22.369], [8.093, 3.715, 16.42], [3.616, 7.468, 23.893], [10.015, 9.219, 23.478], [5.734, 5.711, 19.743], [8.543, 9.222, 22.092], [3.288, 5.718, 22.078], [8.323, 0.515, 18.477], [0.771, 2.219, 21.885], [4.626, 4.026, 20.043], [9.157, 9.399, 14.1], [0.762, 5.723, 21.889], [3.295, 2.217, 22.084], [6.057, 3.975, 23.841], [5.708, 2.216, 19.855], [3.617, 0.466, 23.897], [5.727, 9.236, 19.827], [1.879, 0.523, 20.222], [9.604, 2.252, 18.025], [1.907, 7.43, 20.216], [7.43, 0.471, 22.375], [9.88, 7.445, 19.929], [8.542, 5.721, 22.088], [6.056, 7.464, 23.837], [8.401, 7.391, 18.355], [7.427, 3.971, 22.369], [3.168, 0.438, 18.604], [4.763, 2.218, 23.474], [9.352, 9.199, 18.256], [6.017, 2.224, 21.891], [6.975, 5.554, 18.113], [0.806, 7.47, 23.851], [6.017, 9.214, 21.884], [2.178, 3.968, 22.368], [2.18, 0.467, 22.37], [7.688, 6.989, 11.892], [2.156, 2.204, 15.66], [7.294, 2.24, 12.04], [3.294, 1.398, 13.997], [10.046, 6.878, 15.636], [8.679, 7.839, 14.969], [4.317, 9.182, 18.313], [1.842, 5.72, 18.251], [0.67, 5.528, 15.05], [1.823, 9.185, 18.304], [0.326, 1.22, 15.539], [9.51, 5.708, 18.218], [1.498, 6.485, 10.91], [4.356, 5.674, 18.152], [9.249, 2.12, 15.983], [4.268, 2.193, 18.463], [7.734, 6.88, 13.643], [3.603, 3.603, 16.44], [5.343, 9.565, 16.328], [9.905, 3.916, 19.953], [5.189, 5.887, 15.365], [2.424, 5.856, 15.32], [5.918, 4.238, 16.28], [9.252, 0.344, 12.569]]}, "structure_after_r2SCAN": {"cell_angstrom": [10.5, 10.5, 29.0], "elements": "Si O O O O O O Si O Si O O Si O Si Si O O O O O O O Si O Si Si Si O Si O O Si O Si O O O Si Si O O O O O O Si Si O O O O O O Si Si O O O O O Si Si O O O O Si O Si O Si Hf O O Hf O O Hf Hf Hf O O Hf O O Hf O O O O O O Hf Hf O O Hf O O O O O O O O Hf O O Hf O O Hf Hf O O Hf O O O O O O Hf O Hf O O O Hf O O O Hf Hf Hf Hf O O O O O Hf Hf Ti Ce O O O Ti O O Ti O O O O O Ti O O O Ce O O O Ce Ce", "tags": "111010101010111010011001010101100011111010010110000111001101001101000001211112221112221121212212111211121112221221221211222121111212212121212222111111111111111111111111", "positions_angstrom": [[3.964, 6.664, 15.111], [6.078, 0.995, 13.89], [0.621, 5.795, 13.238], [4.388, 4.452, 5.982], [9.297, 6.171, 11.368], [7.135, 4.186, 5.915], [2.618, 2.96, 11.522], [8.097, 5.47, 6.291], [5.191, 3.36, 10.934], [2.338, 1.19, 5.726], [6.473, 1.499, 9.687], [5.652, 2.505, 7.359], [5.628, 7.637, 9.627], [6.863, 6.41, 9.946], [6.683, 2.777, 10.65], [0.326, 8.301, 8.351], [8.807, 0.179, 10.437], [5.387, 7.601, 7.96], [7.51, 8.94, 6.893], [4.681, 9.516, 13.426], [3.001, 8.541, 11.632], [2.685, 3.723, 7.694], [7.8, 0.941, 7.484], [1.062, 2.738, 11.063], [9.202, 10.196, 5.338], [7.078, 2.284, 13.636], [0.176, 9.542, 5.669], [0.327, 5.665, 11.664], [9.549, 5.746, 5.59], [3.941, 2.305, 10.873], [6.752, 8.948, 9.594], [5.148, 8.707, 5.698], [6.307, 1.23, 8.131], [0.181, 9.492, 7.283], [2.535, 7.618, 10.355], [3.984, 7.872, 16.206], [9.425, 8.361, 9.203], [3.989, 7.17, 9.787], [7.328, 5.13, 9.004], [5.132, 10.328, 5.954], [7.647, 3.909, 10.016], [1.743, 5.409, 5.754], [5.978, 4.854, 8.196], [0.271, 4.108, 11.27], [0.517, 6.892, 7.561], [3.56, 1.9, 9.352], [4.357, 8.215, 12.481], [0.481, 6.482, 5.987], [0.49, 7.967, 5.201], [2.345, 2.781, 5.269], [3.814, 0.568, 5.409], [5.637, 7.787, 11.527], [1.626, 8.491, 9.314], [0.429, 1.54, 11.938], [2.765, 4.144, 6.124], [6.256, 7.944, 6.629], [4.031, 7.068, 13.543], [8.329, 0.699, 16.427], [8.501, 5.274, 7.866], [4.48, 0.99, 11.671], [6.557, 0.323, 5.291], [7.849, 10.387, 6.222], [4.589, 0.642, 13.252], [8.35, 8.62, 11.612], [1.267, 0.123, 5.097], [1.029, 2.444, 9.458], [5.297, 0.058, 7.58], [2.272, 2.344, 8.44], [1.971, 1.234, 7.31], [5.749, 4.013, 6.805], [7.004, 6.656, 6.01], [8.297, 9.204, 10.038], [10.212, 2.181, 23.462], [7.348, 0.392, 20.241], [7.372, 4.008, 20.23], [0.673, 5.664, 19.741], [6.399, 3.574, 14.233], [3.814, 3.93, 23.888], [2.371, 7.428, 22.367], [4.962, 5.678, 23.455], [3.388, 3.958, 18.534], [0.624, 3.842, 15.496], [4.786, 0.363, 20.101], [10.21, 5.68, 23.47], [6.212, 5.679, 21.87], [6.254, 0.428, 23.836], [0.72, 2.162, 19.698], [2.102, 3.857, 20.167], [9.062, 7.431, 23.897], [7.724, 7.882, 16.38], [9.065, 0.437, 23.897], [10.066, 0.483, 19.89], [9.063, 3.929, 23.892], [4.96, 9.176, 23.46], [0.608, 9.166, 19.723], [0.961, 9.174, 21.885], [4.046, 0.402, 16.529], [8.591, 3.912, 18.52], [7.212, 2.249, 18.371], [1.005, 3.932, 23.835], [7.357, 7.468, 19.988], [4.78, 7.396, 19.979], [8.583, 1.919, 14.116], [3.489, 9.177, 22.073], [6.904, 9.626, 18.086], [2.009, 2.098, 18.068], [3.295, 7.389, 18.528], [8.741, 2.181, 22.073], [1.005, 0.43, 23.835], [7.627, 7.43, 22.363], [8.256, 3.652, 16.396], [3.813, 7.428, 23.887], [10.212, 9.18, 23.472], [5.936, 5.68, 19.741], [8.74, 9.182, 22.086], [3.486, 5.679, 22.072], [8.517, 0.465, 18.481], [0.968, 2.179, 21.879], [4.823, 4.0, 20.032], [9.221, 9.331, 14.08], [0.96, 5.683, 21.883], [3.492, 2.177, 22.078], [6.254, 3.935, 23.835], [5.904, 2.18, 19.855], [3.814, 0.426, 23.891], [5.918, 9.191, 19.832], [2.073, 0.487, 20.209], [9.792, 2.196, 17.99], [2.09, 7.398, 20.204], [7.628, 0.431, 22.369], [10.065, 7.399, 19.918], [8.739, 5.682, 22.082], [6.253, 7.425, 23.831], [8.613, 7.337, 18.352], [7.625, 3.932, 22.363], [3.367, 0.404, 18.61], [4.96, 2.178, 23.468], [9.548, 9.152, 18.249], [6.214, 2.185, 21.885], [7.172, 5.501, 18.093], [1.004, 7.431, 23.845], [6.214, 9.174, 21.878], [2.376, 3.928, 22.362], [2.377, 0.427, 22.364], [7.728, 6.958, 11.874], [2.308, 2.199, 15.69], [7.369, 2.252, 12.014], [3.395, 1.359, 14.0], [10.15, 6.832, 15.634], [8.778, 7.765, 14.943], [4.516, 9.136, 18.291], [2.04, 5.684, 18.255], [0.831, 5.536, 15.023], [2.023, 9.152, 18.3], [0.455, 1.222, 15.481], [9.715, 5.655, 18.209], [1.518, 6.429, 10.84], [4.559, 5.646, 18.143], [9.368, 2.049, 15.974], [4.462, 2.163, 18.471], [7.766, 6.853, 13.625], [3.802, 3.59, 16.449], [5.538, 9.524, 16.352], [10.09, 3.86, 19.939], [5.35, 5.877, 15.356], [2.582, 5.874, 15.32], [6.08, 4.22, 16.291], [9.343, 0.304, 12.565]]}, "run_times": ["melt and quench of 2 cells with the learned potential PET-MAD, 64 runs (168 atoms): 2,435 to 5,540 s each on 4 vCPUs (AMD EPYC, Intel Xeon).", "r²SCAN relaxation, 128 runs (168 atoms): 388 to 6,854 s each on 16 vCPUs (AMD EPYC, Intel Xeon).", "HSE06 single point, 3 runs (168 atoms): 588 to 840 s each on 16 vCPUs (AMD EPYC)."]}